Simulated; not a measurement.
{"formula": "AgSeO3", "space_group": "P2_1/m", "property": "magnetocrystalline anisotropy and orbital moments", "method": {"name": "r²SCAN with spin–orbit coupling, by second variation with a local stand-in for r²SCAN's exchange–correlation kernel in the spins' response", "program": "dft", "known_error": "On 20 ferromagnetic metals in our tests, given their measured structures and orders, it had the measured easy direction for 15 and the anisotropy constant within a factor of two for 10, but another order can reverse its sign."}, "notes": ["These values belong to the calculated collinear order, which may well not be the real one, and another order would have others.", "The finest k-mesh has 2,800 points, with 86 empty bands and a smearing of 0.1 eV.", "An element's sites are numbered as they come in the structure.", "The remaining notes are on the crystal's structure and ground state.", "Without a U, r²SCAN+rVV10 can turn an insulating oxide or halide with moments into a metal.", "r²SCAN+rVV10 can give a metal moments that are too large, or that the real one lacks, and can choose the wrong order."], "caution": "The crystal's structure or ground state is in some doubt; see the notes after the results.", "structure": {"cell": {"a": 3.738, "b": 5.32, "c": 7.098, "beta": 95.05}, "sites": [["Ag", "2e", 0.2283, 0.25, 0.3438], ["Se", "2e", 0.3021, 0.25, 0.8269], ["O", "2e", 0.7315, 0.25, 0.9251], ["O", "4f", 0.2776, 0.003, 0.6736]], "relaxed_in": "r²SCAN+rVV10", "starting_structure": "a calculated one from the Alexandria database"}, "values": {"anisotropy_constant_MJ_per_m3": null}, "ground_state": {"method": "r²SCAN+rVV10", "program": "dft", "energy_above_hull_meV_per_atom": 125, "magnetic_order": "ferromagnetic", "kind_of_order_is_decided_in_this_method": false}, "notes_on_the_results": {"notes": ["None of the figures below is given as a value, since it is an oxide or a halide that comes out as a metal, which is often false and then spoils the anisotropy.", "Spin–orbit coupling is added to the collinear state by second variation. In r²SCAN the spin moments within atomic spheres are Ag 0.21, O2 0.08 μB. The net spin moment gives μ₀M = 0.07 T.", "The easiest direction comes out as [1 0 0.01]. Spins along b cost 0.0057 meV per magnetic atom more, and along [0.12 0 1], the hardest, 0.3040. The barrier between the first two is K = 0.013 MJ/m³, to within about 0.012 from the k-points and their smearing.", "Orbital moments within atomic spheres, in second variation, with the spins along [1 0 0.01] and then along b, and positive where parallel to the atom's spin: Ag 0.023 and 0.029; O2 0.000 and −0.002 μB.", "The remaining notes are on the crystal's structure and ground state.", "Another structure of this formula, one built by analogy in space group Pnma, lies 105 meV per atom below the crystal.", "The magnetic order is undecided, since the lowest states are too close to rank with confidence."]}, "run_times": {"this_property": ["r²SCAN single point with force-theorem magnetic anisotropy, 2 runs (10 atoms, 350 k-points, spin-polarised): 91 s and 1.8 min (2,800-point k-mesh for the non-self-consistent bands) on 16 vCPUs.", "pymatgen, Ewald sums of magnetic dipoles: 1 s on 4 vCPUs (Intel Xeon).", "Together these used 53 vCPU-minutes."]}}